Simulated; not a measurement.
{"formula": "HfSnF6", "space_group": "P2/c", "property": "electric field gradients and quadrupole couplings", "method": {"name": "r²SCAN+rVV10", "program": "dft", "known_error": "In our tests on 74 crystals, 83 quadrupole couplings of various elements lay typically 10% from the measured ones, and within 25% four times in five, though small ones can be far off."}, "notes": ["The gradients are for atoms at rest. Vzz is the tensor's principal value of largest size. A coupling is the size of eQVzz/h, for the isotope's tabulated quadrupole moment Q (Stone, IAEA, INDC(NDS)-0833, 2021). A site's number counts its element's sites in the structure's order.", "Spin–orbit coupling is left out, which can move the gradients at and beside Hf and Sn. In our tests it moved some heavy elements' by next to nothing, and Bi's in Bi₂Se₃ by over half.", "The remaining notes are on the crystal's structure and ground state.", "The gap of a halide in r²SCAN+rVV10 is typically 25 to 35% too narrow, by our tests."], "caution": "The crystal's structure or ground state is in some doubt; see the notes after the results.", "values": {"sites": {"Hf": {"Vzz_1e21_V_per_m2": -12.8, "asymmetry": 0.15, "Vzz_axis": "at 46° to its shortest bond (to F)", "isotope": "177Hf", "quadrupole_coupling_size_MHz": 1046, "highest_NQR_line_MHz": 224}, "Sn": {"Vzz_1e21_V_per_m2": -11.5, "asymmetry": 0.26}, "F1": {"Vzz_1e21_V_per_m2": 6.49, "asymmetry": 0.7}, "F2": {"Vzz_1e21_V_per_m2": 7.85, "asymmetry": 0.39}, "F3": {"Vzz_1e21_V_per_m2": 10.1, "asymmetry": 0.18}}}, "structure": {"cell": {"a": 6.585, "b": 5.128, "c": 7.276, "beta": 119.88}, "sites": [["Hf", "2e", 0, 0.0206, 0.25], ["Sn", "2f", 0.5, 0.5297, 0.25], ["F", "4g", 0.1072, 0.1939, 0.0266], ["F", "4g", 0.2343, 0.3066, 0.4151], ["F", "4g", 0.3067, 0.1682, 0.81]], "relaxed_in": "r²SCAN+rVV10", "starting_structure": "a guess, made by putting other elements into another crystal's structure, and relaxing or resizing it with learned potentials"}, "ground_state": {"method": "r²SCAN+rVV10", "program": "dft", "energy_above_hull_meV_per_atom": 0, "magnetic_order": "none"}, "notes_on_the_results": {"notes": ["The remaining notes are on the crystal's structure and ground state.", "Learned potentials relaxed some other structures of this formula and put them higher, and DFT didn't calculate them, so one may still be lower."]}, "run_times": {"this_property": ["r²SCAN+rVV10 single point with electric field gradients (16 atoms, 180 k-points): 10 s on 16 vCPUs (AMD EPYC)."]}}